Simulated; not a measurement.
{"series": "V on C's site in diamond, at each charge, as a scatterer of heat", "what_changes": "the charge", "about": "These values are gathered from the members' own records, and the series may have further members that aren't given here. A pair of members is compared in the methods that have both. The methods disagree on it if two put it in opposite orders, each by more than any stated margin, and it's otherwise too close to tell if one is within that margin. Signs are counted likewise. A percentage is null where the mean size is within the margin. Agreement between methods doesn't show that they're right.", "quantities": [{"quantity": "the thermal resistivity that 1e20 defects per cm³ add at 300 K, in m K/kW", "methods_and_checks": ["Each value is from VASP's force constants in that method, our T-matrix for one defect, and phono3py's Boltzmann equation, with our own sum over the three lowest branches. HSE06 and PBEsol take part of their force constants from r²SCAN, so the three aren't independent. Scattering by free carriers is left out, and for dopants that give them the measured added resistivity is typically four times r²SCAN's. For other impurities r²SCAN's is typically off by a factor of 1.6, either way. Both missed our pass mark of 1.5. Defects nearly always lower the conductivity, so the tally of signs says little here."], "members": [{"member": "a charge of +1", "note": "In r²SCAN the guest has moved 0.5 Å off the site of the C that it replaces, so it isn't a plain substitution.", "r²SCAN": 1.48, "HSE06": 1.31, "PBEsol": 1.46}, {"member": "a charge of 0", "note": "It's rough in r²SCAN, for a reason that its own record gives.", "r²SCAN": 1.71}, {"member": "a charge of −1", "r²SCAN": 1.52, "HSE06": 1.4, "PBEsol": 1.51}], "agreement": {"all methods": {"on_each_member's_sign": {"agree": 2, "disagree": 0}, "on_each_pair's_order": {"agree": 1, "disagree": 0}}, "HSE06 against r²SCAN": {"on_each_member's_sign": {"agree": 2, "disagree": 0}, "on_each_pair's_order": {"agree": 1, "disagree": 0}, "mean_difference": -0.145, "mean_absolute_difference_as_percent_of_the_mean_size": 9.7, "mean_absolute_difference_in_changes_between_members_as_percent_of_their_mean_size": 125.0}, "PBEsol against r²SCAN": {"on_each_member's_sign": {"agree": 2, "disagree": 0}, "on_each_pair's_order": {"agree": 1, "disagree": 0}, "mean_difference": -0.015, "mean_absolute_difference_as_percent_of_the_mean_size": 1.0, "mean_absolute_difference_in_changes_between_members_as_percent_of_their_mean_size": 25.0}}}, {"quantity": "the fall in the conductivity, as a mean over directions, at 300 K with 1e20 defects per cm³, in per cent", "methods_and_checks": ["Each value is from VASP's force constants in that method, our T-matrix for one defect, and phono3py's Boltzmann equation, with our own sum over the three lowest branches. HSE06 and PBEsol take part of their force constants from r²SCAN, so the three aren't independent. Scattering by free carriers is left out, and for dopants that give them the measured added resistivity is typically four times r²SCAN's. For other impurities r²SCAN's is typically off by a factor of 1.6, either way. Both missed our pass mark of 1.5. Defects nearly always lower the conductivity, so the tally of signs says little here."], "members": [{"member": "a charge of +1", "note": "In r²SCAN the guest has moved 0.5 Å off the site of the C that it replaces, so it isn't a plain substitution.", "r²SCAN": 76.9, "HSE06": 76.7, "PBEsol": 76.4}, {"member": "a charge of 0", "note": "It's rough in r²SCAN, for a reason that its own record gives.", "r²SCAN": 79.4}, {"member": "a charge of −1", "r²SCAN": 77.3, "HSE06": 77.8, "PBEsol": 77.0}], "agreement": {"margin": 1.0, "all methods": {"on_each_member's_sign": {"agree": 2, "disagree": 0}, "on_each_pair's_order": {"agree": 0, "disagree": 0, "too_close_to_tell": 1}}, "HSE06 against r²SCAN": {"on_each_member's_sign": {"agree": 2, "disagree": 0}, "on_each_pair's_order": {"agree": 0, "disagree": 0, "too_close_to_tell": 1}, "mean_difference": 0.15, "mean_absolute_difference_as_percent_of_the_mean_size": 0.5, "mean_absolute_difference_in_changes_between_members_as_percent_of_their_mean_size": null}, "PBEsol against r²SCAN": {"on_each_member's_sign": {"agree": 2, "disagree": 0}, "on_each_pair's_order": {"agree": 0, "disagree": 0, "too_close_to_tell": 1}, "mean_difference": -0.4, "mean_absolute_difference_as_percent_of_the_mean_size": 0.5, "mean_absolute_difference_in_changes_between_members_as_percent_of_their_mean_size": null}}}, {"quantity": "the guest's mean stiffness against being moved alone, as a change in per cent from that of the atom that it replaces", "methods_and_checks": ["Each value is from VASP's force constants in that method, our T-matrix for one defect, and phono3py's Boltzmann equation, with our own sum over the three lowest branches. HSE06 and PBEsol take part of their force constants from r²SCAN, so the three aren't independent. Scattering by free carriers is left out, and for dopants that give them the measured added resistivity is typically four times r²SCAN's. For other impurities r²SCAN's is typically off by a factor of 1.6, either way. Both missed our pass mark of 1.5."], "members": [{"member": "a charge of +1", "note": "In r²SCAN the guest has moved 0.5 Å off the site of the C that it replaces, so it isn't a plain substitution.", "r²SCAN": 4.0, "HSE06": 1.0, "PBEsol": 4.0}, {"member": "a charge of 0", "note": "It's rough in r²SCAN, for a reason that its own record gives.", "r²SCAN": -23.0}, {"member": "a charge of −1", "r²SCAN": -16.0, "HSE06": -21.0, "PBEsol": -20.0}], "agreement": {"margin": 2.0, "all methods": {"on_each_member's_sign": {"agree": 1, "disagree": 0, "too_close_to_tell": 1}, "on_each_pair's_order": {"agree": 1, "disagree": 0}}, "HSE06 against r²SCAN": {"on_each_member's_sign": {"agree": 1, "disagree": 0, "too_close_to_tell": 1}, "on_each_pair's_order": {"agree": 1, "disagree": 0}, "mean_difference": -4.0, "mean_absolute_difference_as_percent_of_the_mean_size": 40.0, "mean_absolute_difference_in_changes_between_members_as_percent_of_their_mean_size": 10.0}, "PBEsol against r²SCAN": {"on_each_member's_sign": {"agree": 2, "disagree": 0}, "on_each_pair's_order": {"agree": 1, "disagree": 0}, "mean_difference": -2.0, "mean_absolute_difference_as_percent_of_the_mean_size": 20.0, "mean_absolute_difference_in_changes_between_members_as_percent_of_their_mean_size": 20.0}}}]}